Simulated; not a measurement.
{"formula": "KMoSbO5", "space_group": "P2_1/c", "property": "spin–orbit splittings at the band edges", "method": {"name": "r²SCAN with spin–orbit coupling", "program": "dft", "known_error": "In our tests on 11 semiconductors with no atom heavier than tellurium, r²SCAN's split-off energies were typically 5% under the measured ones (in Carrier and Wei, arXiv:cond-mat/0403409), while its gaps are usually too narrow, and its spin splittings have had only one test against measurement (Sakano et al., arXiv:1205.3005)."}, "notes": ["The bands, and so the gap, were made self-consistent with spin–orbit coupling, with no atom moved.", "The crystal has an inversion, which with time reversal keeps every level twofold, so no band's spins are split.", "Coordinates of k are in the reciprocal axes of the conventional cell.", "The remaining notes are on the crystal's structure and ground state.", "In a wide-gap oxide of Ti, V, Nb, Ta, Mo or W, the gap in r²SCAN is typically 0 to 15% below the measured edge of absorption, by our tests."], "values": {"r²SCAN_gap_without_the_coupling_eV": 3.67, "r²SCAN_gap_with_the_coupling_eV": 3.67, "valence_top_at": "near k = (0.33, 0, 0.25)", "conduction_bottom_at": "near k = (0, 0.38, 0)", "valence_spin_splitting_meV": 0, "valence_spin_splitting_coefficient_α_eV_Å": 0, "conduction_spin_splitting_meV": 0, "conduction_spin_splitting_coefficient_α_eV_Å": 0}, "structure": {"cell": {"a": 9.209, "b": 11.311, "c": 5.721, "beta": 107.58}, "sites": [["K", "4e", 0.1108, 0.1463, 0.0437], ["Mo", "4e", 0.2128, 0.5885, 0.0679], ["Sb", "4e", 0.4655, 0.1645, 0.7849], ["O", "4e", 0.0592, 0.6507, 0.14], ["O", "4e", 0.1643, 0.5685, 0.7532], ["O", "4e", 0.2622, 0.0537, 0.7179], ["O", "4e", 0.3577, 0.2385, 0.4668], ["O", "4e", 0.3796, 0.6805, 0.1668]], "relaxed_in": "r²SCAN", "starting_structure": "a calculated one from the Materials Project"}, "ground_state": {"method": "r²SCAN", "program": "dft", "energy_above_hull_meV_per_atom": 0, "magnetic_order": "none"}, "notes_on_the_results": {"notes": ["Without the coupling, neither edge is a threefold level that lies clear of the other bands, so no split-off energy is given."]}, "run_times": {"this_property": ["r²SCAN+SOC single point with band energies (32 atoms, 24 k-points, with a search for the band edges over many further k-points): 30 s on 16 vCPUs (AMD EPYC)."]}}